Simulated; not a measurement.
{"formula": "C16H4AgCl4N8", "space_group": "I4_1/a", "property": "plasma frequency and Fermi velocity", "method": {"name": "r²SCAN+rVV10", "program": "The DFT code and BoltzTraP2 26.3.1", "known_error": "In our tests on 28 metals, its plasma frequencies missed the measured ones by 13% in the median and were mostly too high, most of all in the magnets Fe and FeSn, at 1.7 and 2.6 times the measured."}, "notes": ["BoltzTraP2 interpolated the bands from 350 irreducible k-points. The sums over the Fermi surface are at 300 K, without spin–orbit coupling. The plasma frequency is Drude's, unscreened. All electrons are taken to have one mean free path λ, which isn't calculated. Correlations that make electrons heavier are left out."], "caution": "Some of these results are doubtful; see the notes after them.", "structure": {"origin_choice": 2, "cell": {"a": 22.134, "c": 3.663}, "sites": [["Ag", "4a", 0, 0.25, 0.125], ["C", "16f", 0.021, 0.0574, 0.8972], ["C", "16f", 0.0383, 0.4616, 0.7928], ["C", "16f", 0.0581, 0.0209, 0.0945], ["C", "16f", 0.0606, 0.3743, 0.4864], ["N", "16f", 0.0536, 0.3251, 0.3775], ["N", "16f", 0.0752, 0.4281, 0.5916], ["H", "16f", 0.0359, 0.1021, 0.8168], ["Cl", "16f", 0.1291, 0.0443, 0.2115]], "relaxed_in": "r²SCAN+rVV10", "starting_structure": "a measured one from the Crystallography Open Database"}, "values": {"plasma_frequency_eV": 0.86, "rms_fermi_velocity_1e5_m_per_s": 1.59, "resistivity_times_mean_free_path_1e-16_ohm_m2": 114, "lowest_plasma_frequency_eV": 0.36, "highest_plasma_frequency_eV": 1.4, "resistivity_times_mean_free_path_along_best_axis_1e-16_ohm_m2": 45.1, "resistivity_times_mean_free_path_along_worst_axis_1e-16_ohm_m2": 480}, "ground_state": {"method": "r²SCAN+rVV10", "program": "dft", "energy_above_hull_meV_per_atom": 403, "magnetic_order": "none"}, "notes_on_the_results": {"notes": ["The plasma frequency is 0.36 eV in the ab plane and 1.40 along c, with a root mean square of 0.86. On their own k-mesh, these sums have 0.15 states per eV and atom at the Fermi level.", "The resistivity times λ is 480 × 10⁻¹⁶ Ω m² in the ab plane and 45.1 along c, with a harmonic mean of 114.", "Its free electrons move almost only along one direction. Such a metal often opens a gap by a Peierls distortion, which needs a larger cell or less symmetry than the relaxation allows.", "The remaining notes are on the crystal's structure and ground state.", "The ground state's Fermi level lies about 0.2 eV above a gap of about 0.4 eV, with 2 electrons between them for every 66 atoms, and about 0.8 eV below a gap of about 2.2 eV, with 6 holes between them for every 66 atoms."]}, "run_times": {"this_property": ["r²SCAN+rVV10 single point with band energies, 5 runs (66 atoms, 96 k-points): from 31 s (bands at 24 k-points) to 2.0 min (bands at 320 k-points) on 16 vCPUs (AMD EPYC), summing to 6.8 min.", "BoltzTraP2, band interpolation and Boltzmann transport, 3 runs (66 atoms, 4 bands): from 2 s (53 irreducible k-points) to 3 s (350 irreducible k-points) on 4 vCPUs (AMD EPYC), summing to 8 s.", "Together these used 1.8 vCPU-hours."]}}